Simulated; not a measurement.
{"formula": "BeSnF4", "space_group": "P2_1/m", "property": "Mössbauer parameters", "of": {"nucleus": "119Sn"}, "method": {"name": "r²SCAN+rVV10", "program": "dft", "known_error": "In our tests its isomer shifts missed 27 measured ones by 0.12 mm/s on average, and its splittings were typically a quarter off, and too large for tin(II)."}, "notes": ["The parameters are for atoms at rest. Velocities are for the γ ray of 23.87 keV. The splitting has the sign of eQVzz, for the excited level's tabulated quadrupole moment Q of −132 mb (Stone, IAEA, INDC(NDS)-0833, 2021).", "The isomer shift is against CaSnO₃ or SnO₂, from the density at the nucleus by a straight line that is fitted to the measured shifts of 27 sites. How well it ranks similar crystals hasn't been tested.", "Spin–orbit coupling is left out, which can move the gradients at and beside Sn. In our tests it moved some heavy elements' by next to nothing, and Bi's in Bi₂Se₃ by over half.", "The remaining notes are on the crystal's structure and ground state.", "The gap of a halide in r²SCAN+rVV10 is typically 25 to 35% too narrow, by our tests."], "values": {"sites": {"Sn": {"isomer_shift_mm_per_s": 3.86, "quadrupole_splitting_mm_per_s": 1.47, "Vzz_1e21_V_per_m2": -17.7, "asymmetry": 0.12, "Vzz_axis": "at 33° to its shortest bond (to F)"}}}, "structure": {"cell": {"a": 4.805, "b": 6.857, "c": 5.057, "beta": 94.58}, "sites": [["Be", "2e", 0.2317, 0.25, 0.0965], ["Sn", "2e", 0.7281, 0.25, 0.6254], ["F", "2e", 0.3494, 0.25, 0.8157], ["F", "2e", 0.9088, 0.25, 0.0338], ["F", "4f", 0.3298, 0.0708, 0.2628]], "relaxed_in": "r²SCAN+rVV10", "starting_structure": "a calculated one from the Alexandria database"}, "ground_state": {"method": "r²SCAN+rVV10", "program": "dft", "energy_above_hull_meV_per_atom": 10, "magnetic_order": "none"}, "notes_on_the_results": {"notes": ["By Löwdin's projections, Sn's valence shell holds 1.74 s and 0.98 p electrons, of which the p orbital along the axis of Vzz holds 0.44 electrons, and the two across it 0.27 each on average. These counts move charge from anions to cations, so they compare only between sites with like neighbours, and to about 0.03 electron. In our tests an imbalance of under 0.2 electron followed the gradient poorly. In a few test crystals an s electron was worth about +3.6 mm/s of shift, and a p electron −0.4."]}, "run_times": {"this_property": ["r²SCAN+rVV10 single point with electric field gradients (12 atoms, 240 k-points): 9 s on 16 vCPUs (Intel Xeon).", "r²SCAN+rVV10 single point (12 atoms, 240 k-points): 13 s on 16 vCPUs (Intel Xeon).", "Together these used 5.9 vCPU-minutes."]}}